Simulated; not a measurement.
{"formula": "Pd5AlSi", "space_group": "P4/mmm", "property": "electric field gradients and quadrupole couplings", "method": {"name": "r²SCAN", "program": "our DFT code", "known_error": "In our tests on 74 crystals, 83 quadrupole couplings of various elements lay typically 10% from the measured ones, and within 25% four times in five, though small ones can be far off."}, "notes": ["The gradients are for atoms at rest. Vzz is the tensor's principal value of largest size. A coupling is the size of eQVzz/h, for the isotope's tabulated quadrupole moment Q (Stone, IAEA, INDC(NDS)-0833, 2021). A site's number counts its element's sites in the structure's order."], "caution": "Some of these results are doubtful; see the notes after them.", "values": {"sites": {"Pd1": {"Vzz_1e21_V_per_m2": -6.65, "asymmetry": 0.0, "isotope": "105Pd", "quadrupole_coupling_size_MHz": 106, "highest_NQR_line_MHz": 31.8}, "Pd2": {"Vzz_1e21_V_per_m2": -3.22, "asymmetry": 0.26, "isotope": "105Pd", "quadrupole_coupling_size_MHz": 51.4, "highest_NQR_line_MHz": 15.2}, "Al": {"Vzz_1e21_V_per_m2": -0.36, "asymmetry": 0.0, "Vzz_axis": "along c", "isotope": "27Al", "quadrupole_coupling_size_MHz": 1.27, "highest_NQR_line_MHz": 0.381}, "Si": {"Vzz_1e21_V_per_m2": -0.21, "asymmetry": 0.0}}}, "structure": {"cell": {"a": 3.926, "c": 6.729}, "sites": [["Pd", "1a", 0, 0, 0], ["Pd", "4i", 0, 0.5, 0.2866], ["Al", "1c", 0.5, 0.5, 0], ["Si", "1b", 0, 0, 0.5]], "relaxed_in": "r²SCAN", "starting_structure": "a calculated one from the Alexandria database"}, "ground_state": {"method": "r²SCAN", "program": "our DFT code", "energy_above_hull_meV_per_atom": 22, "magnetic_order": "none"}, "notes_on_the_results": {"notes": ["At Al, a coarser mesh of k-points changes the gradient by 9%.", "By Löwdin's projections, Al's p orbital along the axis of Vzz holds 0.73 electrons, and the two across it 0.67 each on average. These counts move charge from anions to cations, so they compare only between sites with like neighbours, and to about 0.03 electron. In our tests an imbalance of under 0.2 electron followed the gradient poorly.", "The gradient at Pd1 and Pd2 is what is left of large parts that cancel. In our repeats of gradients over 0.3 × 10²¹ V/m² that passed our other checks, our DFT code's and VASP's sizes differed by over a quarter at 3 of 36 sites of Pd and 12 of 55 of Pt.", "At Pd1, Pd2 and Si, a coarser mesh of k-points may change the gradient by up to a quarter, or by 0.04 × 10²¹ V/m² where it is small."]}, "run_times": {"this_property": ["Our DFT code, r²SCAN single point with electric field gradients (7 atoms, 3,872 k-points): 13 s on 16 vCPUs (AMD EPYC).", "Our DFT code, r²SCAN single point with electric field gradients (7 atoms, 1,728 k-points): 21 s on 4 vCPUs (AMD EPYC).", "Our DFT code, r²SCAN single point (7 atoms, 810 k-points): 14 s on 4 vCPUs (AMD EPYC).", "Together these used 5.8 vCPU-minutes."]}}